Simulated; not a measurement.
{"series": "the O 1s line of O that is bonded to two Al and one Mo at an interface, from that of the amorphous Al₂O₃ there, by the stack", "what_changes": "the stack, and the atom's own place and strain", "about": "These values are gathered from the members' own records, and the series may have further members that aren't given here. A pair of members is compared in the methods that have both. The methods disagree on it if two put it in opposite orders, each by more than any stated margin, and it's otherwise too close to tell if one is within that margin. Signs are counted likewise. A percentage is null where the mean size is within the margin. Agreement between methods doesn't show that they're right.", "quantities": [{"quantity": "its shift, in eV", "methods_and_checks": ["XPS binding energies by ΔSCF in VASP 6.6.1, with plane waves to 420 eV and PAW potentials, in the meta-GGA r²SCAN, the meta-GGA LAK and the GGA PBEsol, each self-consistent. A binding energy is the total energy with one core electron taken from one atom, less the ground state's, with the atoms held. The valence electrons relax about the hole. The hole is spherical and has no spin, and the other core electrons are frozen, so there are no multiplets, spin–orbit splittings, satellites or widths. The structures were relaxed beforehand in our DFT code's r²SCAN. The runs have the one k-point (¼, ¼, 0), 0.2 eV of Gaussian smearing and no spin. The electron goes to the Fermi level, so the cell stays neutral. The hole's periodic images are removed by this study's own model of a Gaussian charge between grounded plates, with the oxide's calculated optical permittivity. The metal's electrons screen the hole, partly on its own atom, whose gain is counted in the bands within about 1 eV of the Fermi level. Holes are made only in the metal and within about 5.5 Å of it, since in so small a cell a further one and its images can pull the oxide's conduction band down to the Fermi level. Each binding energy is calculated as a difference from the same line in a gas, and put on an absolute scale by the measured O 1s at 539.9 eV in H₂O (as given in Huang, J. Chem. Theory Comput., 20, 7990, 2024). A shift uses no measured value. Against measurements, this study's HSE06 values (r²SCAN's at metals) were off on average by 0.32 eV (28.4%) in 55 shifts of atoms at interfaces or defects (with the right sign in 50 of the 51 of 0.3 eV or more), 0.33 eV (12.1%) in 16 shifts between layers (with the right sign in 16 of the 16 of 0.3 eV or more) and 0.42 eV (42% of a typical shift of 1 eV) in 38 lines counted from another element's or from a metal's Fermi level. Our marks are 25% with nine right signs in ten for each of the first two groups, and 0.5 eV for the third. By those, the first misses. Without GeO₂'s values, whose miss led us to change Ge's PAW file, the first group was 0.29 eV (26.6%) off, and the first misses. 49 more measured values have no calculated one. A measured peak's assignment to a bonding is itself often inferred, and some were measured on another shell, as Ga's and Ge's 3d. Of the shifts in the first two groups, O's 12 were 0.50 eV (32.1%) off. As a test of the frozen core, HSE06's shifts between gas molecules were set against all-electron ΔSCF in PySCF: O 1s was, on average over 15 shifts, 0.02 eV (1%) off. Each value is one atom's, in one small model, and atoms of one bonding differ by a few tenths of an eV in a glass. The core is frozen but for the hole."], "members": [{"member": "O133 in a stack of amorphous Al₂O₃ between Mo(110) electrodes, 2.4 Å into the amorphous Al₂O₃ from the electrode's outer plane at interface 1", "note": "At a gate the oxide's mean line has the screening of up to three holes, which the metal screens unevenly, so it's uncertain by a few tenths of an eV.", "LAK": -0.8}, {"member": "O143 in a stack of amorphous Al₂O₃ between Mo(110) electrodes with 6.2 more O per nm², 2.2 Å into the amorphous Al₂O₃ from the electrode's outer plane at interface 2", "note": "At a gate the oxide's mean line has the screening of up to three holes, which the metal screens unevenly, so it's uncertain by a few tenths of an eV.", "r²SCAN": -0.95, "LAK": -0.98, "PBEsol": -0.86}]}]}